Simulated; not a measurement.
{"series": "Cl, at the dangling bond that H110 leaves in a stack of SiO₂ on Si(001) (model 3), and in stacks of the same bonding, by the channel's share of Ge", "what_changes": "the channel's share of Ge", "about": "These values are gathered from the members' own records, and the series may have further members that aren't given here. A pair of members is compared in the methods that have both. The methods disagree on it if two put it in opposite orders, each by more than any stated margin, and it's otherwise too close to tell if one is within that margin. Signs are counted likewise. A percentage is null where the mean size is within the margin. Agreement between methods doesn't show that they're right.", "quantities": [{"quantity": "the binding energy against the free atoms or radicals, in eV, with the Fermi level at mid-gap in the material that each member names", "methods_and_checks": [{"for": ["25%: a dangling bond on Si, backed by three Si, with Si₀.₇₅Ge₀.₂₅"], "about": "Plane-wave PAW DFT, with waves that fade out about a cutoff of 510 eV and end at 561, the one k-point (¼, ¼, ¼) and 0.01 eV of Gaussian smearing. The meta-GGA r²SCAN and the screened hybrid HSE06 each relaxed all the atoms, at a fixed lattice. The learned potential PET-MAD proposed the forms. Each defect is in its lowest held charge, and a group such as OH is whole unless a note says otherwise. A layer's band edges are calculated apart, in the same functional on a k-mesh, and lined up by the potential at its inner atoms. They are the bulk material's, and lack a thin layer's confinement, though a monolayer's are those of the lone sheet. A crystal's have r²SCAN's shift from spin–orbit coupling, which nothing else has, and a glass's lie in the tails of its bands. Against 10 measured activation energies of H₂'s reaction with dangling bonds and of the H's loss, with zero-point terms, HSE06 was 0.35 eV off on average (16% of their size). That missed our marks, but beat predicting no change between like cases. The others' mean misses were: HISS 0.36 eV (17%), r²SCAN 0.39 eV (18%). At the Si and Ge of a channel, its barriers counted from H₂ in the gas were on average 0.33 eV too low (21%), and its energies to free an H atom 0.48 eV too high (18%). Some of the measured barriers count from H₂ dissolved in the oxide, which could move that first error by 0.1 eV (6%) either way. Those are all in Si, SiGe, SiC or SiO₂, and no other material's, passivant's or step's energy was checked. r²SCAN's anharmonic X–H stretches were on average 2.6% from 12 measured ones, some of them on free surfaces. That failed our check, as it did no better between like cases than predicting no change. Against 10 measured levels of dangling bonds at Si and SiC under SiO₂, HSE06 was 0.58 eV off on average (28% of the gap). That failed our check, as it did no better between like cases than predicting no change. On Si its +1/0 levels were on average 0.31 eV too low (28%), and its 0/−1 levels 0.13 eV too high (12%). On SiC those of a C adatom over a second-layer C, which may not be the measured centre, were 2.01 eV too high (62%). Against 46 measured levels of main-group defects in bulk crystals, placed in the middle of such stacks' channels, HSE06 gave a value for 43, and was 0.13 eV off on average (7% of the gap). That missed our marks, but beat predicting no change between like cases. Against 24 measured levels of transition metals placed likewise, HSE06 was 0.18 eV off on average (13% of the gap). That passed our check. Against 9 measured levels in insulators, which are less surely assigned, HSE06 gave a value for 7, and was 0.54 eV off on average (8% of the insulator's calculated gap), mostly too low. That missed our marks, but beat predicting no change between like cases. Against 36 measured valence offsets at insulators, HSE06 was 0.73 eV off on average (36% of their size), mostly too low. That missed our marks, but beat predicting no change between like cases. HSE06's isotropic hyperfine couplings were a median of 22% from 9 measured ones. That missed our marks, but beat predicting no change between like cases. On SiO₂ on strained Si₀.₇₅Ge₀.₂₅(001): The disorder of so small a cell leaves a built-in field of about 0.5 V/nm in the film, in HSE06, which shifts its levels with depth. The alloy's order has two planes of pure Si and two of half Ge in turn, which a trend with depth will follow. The three planes beside interface 2 have no Ge."}, {"for": ["50%: a dangling bond on Si, backed by two Si and one Ge, with Si₀.₅Ge₀.₅"], "about": "Plane-wave PAW DFT, with waves that fade out about a cutoff of 510 eV and end at 561, the one k-point (¼, ¼, ¼) and 0.01 eV of Gaussian smearing. The meta-GGA r²SCAN and the screened hybrid HSE06 each relaxed all the atoms, at a fixed lattice. The learned potential PET-MAD proposed the forms. Each defect is in its lowest held charge, and a group such as OH is whole unless a note says otherwise. A layer's band edges are calculated apart, in the same functional on a k-mesh, and lined up by the potential at its inner atoms. They are the bulk material's, and lack a thin layer's confinement, though a monolayer's are those of the lone sheet. A crystal's have r²SCAN's shift from spin–orbit coupling, which nothing else has, and a glass's lie in the tails of its bands. Against 10 measured activation energies of H₂'s reaction with dangling bonds and of the H's loss, with zero-point terms, HSE06 was 0.35 eV off on average (16% of their size). That missed our marks, but beat predicting no change between like cases. The others' mean misses were: HISS 0.36 eV (17%), r²SCAN 0.39 eV (18%). At the Si and Ge of a channel, its barriers counted from H₂ in the gas were on average 0.33 eV too low (21%), and its energies to free an H atom 0.48 eV too high (18%). Some of the measured barriers count from H₂ dissolved in the oxide, which could move that first error by 0.1 eV (6%) either way. Those are all in Si, SiGe, SiC or SiO₂, and no other material's, passivant's or step's energy was checked. r²SCAN's anharmonic X–H stretches were on average 2.6% from 12 measured ones, some of them on free surfaces. That failed our check, as it did no better between like cases than predicting no change. Against 10 measured levels of dangling bonds at Si and SiC under SiO₂, HSE06 was 0.58 eV off on average (28% of the gap). That failed our check, as it did no better between like cases than predicting no change. On Si its +1/0 levels were on average 0.31 eV too low (28%), and its 0/−1 levels 0.13 eV too high (12%). On SiC those of a C adatom over a second-layer C, which may not be the measured centre, were 2.01 eV too high (62%). Against 46 measured levels of main-group defects in bulk crystals, placed in the middle of such stacks' channels, HSE06 gave a value for 43, and was 0.13 eV off on average (7% of the gap). That missed our marks, but beat predicting no change between like cases. Against 24 measured levels of transition metals placed likewise, HSE06 was 0.18 eV off on average (13% of the gap). That passed our check. Against 9 measured levels in insulators, which are less surely assigned, HSE06 gave a value for 7, and was 0.54 eV off on average (8% of the insulator's calculated gap), mostly too low. That missed our marks, but beat predicting no change between like cases. Against 36 measured valence offsets at insulators, HSE06 was 0.73 eV off on average (36% of their size), mostly too low. That missed our marks, but beat predicting no change between like cases. HSE06's isotropic hyperfine couplings were a median of 22% from 9 measured ones. That missed our marks, but beat predicting no change between like cases. For SiO₂ on strained Si₀.₅Ge₀.₅(001), the HSE06 barrier for electrons from Si₀.₅Ge₀.₅ into amorphous SiO₂, as a mean over its interfaces, is 0.70 eV (23%) under one laboratory's measurement. On SiO₂ on strained Si₀.₅Ge₀.₅(001): The disorder of so small a cell leaves a built-in field of about 0.5 V/nm in the film, in HSE06, which shifts its levels with depth."}], "members": [{"member": "25%: a dangling bond on Si, backed by three Si, with Si₀.₇₅Ge₀.₂₅", "note": "The stack was built round an H atom at this site, so a larger passivant may have less room than one that was there as the insulator grew.", "HSE06": 3.29, "HISS": 3.35, "r²SCAN": 3.44}, {"member": "50%: a dangling bond on Si, backed by two Si and one Ge, with Si₀.₅Ge₀.₅", "note": "The stack was built round an H atom at this site, so a larger passivant may have less room than one that was there as the insulator grew.", "HSE06": 3.29, "HISS": 3.36, "r²SCAN": 3.44}], "agreement": {"margin": 0.05, "all methods": {"on_each_member's_sign": {"agree": 2, "disagree": 0}, "on_each_pair's_order": {"agree": 0, "disagree": 0, "too_close_to_tell": 1}}, "HISS against HSE06": {"on_each_member's_sign": {"agree": 2, "disagree": 0}, "on_each_pair's_order": {"agree": 0, "disagree": 0, "too_close_to_tell": 1}, "mean_difference": 0.065, "mean_absolute_difference_as_percent_of_the_mean_size": 2.0, "mean_absolute_difference_in_changes_between_members_as_percent_of_their_mean_size": null}, "r²SCAN against HSE06": {"on_each_member's_sign": {"agree": 2, "disagree": 0}, "on_each_pair's_order": {"agree": 0, "disagree": 0, "too_close_to_tell": 1}, "mean_difference": 0.15, "mean_absolute_difference_as_percent_of_the_mean_size": 4.6, "mean_absolute_difference_in_changes_between_members_as_percent_of_their_mean_size": null}}}, {"quantity": "the energy that passivation takes up, in eV, with atoms exchanged with their elements and the Fermi level at mid-gap in the material that each member names", "methods_and_checks": [{"for": ["25%: a dangling bond on Si, backed by three Si, with Si₀.₇₅Ge₀.₂₅"], "about": "Plane-wave PAW DFT, with waves that fade out about a cutoff of 510 eV and end at 561, the one k-point (¼, ¼, ¼) and 0.01 eV of Gaussian smearing. The meta-GGA r²SCAN and the screened hybrid HSE06 each relaxed all the atoms, at a fixed lattice. The learned potential PET-MAD proposed the forms. Each defect is in its lowest held charge, and a group such as OH is whole unless a note says otherwise. A layer's band edges are calculated apart, in the same functional on a k-mesh, and lined up by the potential at its inner atoms. They are the bulk material's, and lack a thin layer's confinement, though a monolayer's are those of the lone sheet. A crystal's have r²SCAN's shift from spin–orbit coupling, which nothing else has, and a glass's lie in the tails of its bands. Against 10 measured activation energies of H₂'s reaction with dangling bonds and of the H's loss, with zero-point terms, HSE06 was 0.35 eV off on average (16% of their size). That missed our marks, but beat predicting no change between like cases. The others' mean misses were: HISS 0.36 eV (17%), r²SCAN 0.39 eV (18%). At the Si and Ge of a channel, its barriers counted from H₂ in the gas were on average 0.33 eV too low (21%), and its energies to free an H atom 0.48 eV too high (18%). Some of the measured barriers count from H₂ dissolved in the oxide, which could move that first error by 0.1 eV (6%) either way. Those are all in Si, SiGe, SiC or SiO₂, and no other material's, passivant's or step's energy was checked. r²SCAN's anharmonic X–H stretches were on average 2.6% from 12 measured ones, some of them on free surfaces. That failed our check, as it did no better between like cases than predicting no change. Against 10 measured levels of dangling bonds at Si and SiC under SiO₂, HSE06 was 0.58 eV off on average (28% of the gap). That failed our check, as it did no better between like cases than predicting no change. On Si its +1/0 levels were on average 0.31 eV too low (28%), and its 0/−1 levels 0.13 eV too high (12%). On SiC those of a C adatom over a second-layer C, which may not be the measured centre, were 2.01 eV too high (62%). Against 46 measured levels of main-group defects in bulk crystals, placed in the middle of such stacks' channels, HSE06 gave a value for 43, and was 0.13 eV off on average (7% of the gap). That missed our marks, but beat predicting no change between like cases. Against 24 measured levels of transition metals placed likewise, HSE06 was 0.18 eV off on average (13% of the gap). That passed our check. Against 9 measured levels in insulators, which are less surely assigned, HSE06 gave a value for 7, and was 0.54 eV off on average (8% of the insulator's calculated gap), mostly too low. That missed our marks, but beat predicting no change between like cases. Against 36 measured valence offsets at insulators, HSE06 was 0.73 eV off on average (36% of their size), mostly too low. That missed our marks, but beat predicting no change between like cases. HSE06's isotropic hyperfine couplings were a median of 22% from 9 measured ones. That missed our marks, but beat predicting no change between like cases. On SiO₂ on strained Si₀.₇₅Ge₀.₂₅(001): The disorder of so small a cell leaves a built-in field of about 0.5 V/nm in the film, in HSE06, which shifts its levels with depth. The alloy's order has two planes of pure Si and two of half Ge in turn, which a trend with depth will follow. The three planes beside interface 2 have no Ge."}, {"for": ["50%: a dangling bond on Si, backed by two Si and one Ge, with Si₀.₅Ge₀.₅"], "about": "Plane-wave PAW DFT, with waves that fade out about a cutoff of 510 eV and end at 561, the one k-point (¼, ¼, ¼) and 0.01 eV of Gaussian smearing. The meta-GGA r²SCAN and the screened hybrid HSE06 each relaxed all the atoms, at a fixed lattice. The learned potential PET-MAD proposed the forms. Each defect is in its lowest held charge, and a group such as OH is whole unless a note says otherwise. A layer's band edges are calculated apart, in the same functional on a k-mesh, and lined up by the potential at its inner atoms. They are the bulk material's, and lack a thin layer's confinement, though a monolayer's are those of the lone sheet. A crystal's have r²SCAN's shift from spin–orbit coupling, which nothing else has, and a glass's lie in the tails of its bands. Against 10 measured activation energies of H₂'s reaction with dangling bonds and of the H's loss, with zero-point terms, HSE06 was 0.35 eV off on average (16% of their size). That missed our marks, but beat predicting no change between like cases. The others' mean misses were: HISS 0.36 eV (17%), r²SCAN 0.39 eV (18%). At the Si and Ge of a channel, its barriers counted from H₂ in the gas were on average 0.33 eV too low (21%), and its energies to free an H atom 0.48 eV too high (18%). Some of the measured barriers count from H₂ dissolved in the oxide, which could move that first error by 0.1 eV (6%) either way. Those are all in Si, SiGe, SiC or SiO₂, and no other material's, passivant's or step's energy was checked. r²SCAN's anharmonic X–H stretches were on average 2.6% from 12 measured ones, some of them on free surfaces. That failed our check, as it did no better between like cases than predicting no change. Against 10 measured levels of dangling bonds at Si and SiC under SiO₂, HSE06 was 0.58 eV off on average (28% of the gap). That failed our check, as it did no better between like cases than predicting no change. On Si its +1/0 levels were on average 0.31 eV too low (28%), and its 0/−1 levels 0.13 eV too high (12%). On SiC those of a C adatom over a second-layer C, which may not be the measured centre, were 2.01 eV too high (62%). Against 46 measured levels of main-group defects in bulk crystals, placed in the middle of such stacks' channels, HSE06 gave a value for 43, and was 0.13 eV off on average (7% of the gap). That missed our marks, but beat predicting no change between like cases. Against 24 measured levels of transition metals placed likewise, HSE06 was 0.18 eV off on average (13% of the gap). That passed our check. Against 9 measured levels in insulators, which are less surely assigned, HSE06 gave a value for 7, and was 0.54 eV off on average (8% of the insulator's calculated gap), mostly too low. That missed our marks, but beat predicting no change between like cases. Against 36 measured valence offsets at insulators, HSE06 was 0.73 eV off on average (36% of their size), mostly too low. That missed our marks, but beat predicting no change between like cases. HSE06's isotropic hyperfine couplings were a median of 22% from 9 measured ones. That missed our marks, but beat predicting no change between like cases. For SiO₂ on strained Si₀.₅Ge₀.₅(001), the HSE06 barrier for electrons from Si₀.₅Ge₀.₅ into amorphous SiO₂, as a mean over its interfaces, is 0.70 eV (23%) under one laboratory's measurement. On SiO₂ on strained Si₀.₅Ge₀.₅(001): The disorder of so small a cell leaves a built-in field of about 0.5 V/nm in the film, in HSE06, which shifts its levels with depth."}], "members": [{"member": "25%: a dangling bond on Si, backed by three Si, with Si₀.₇₅Ge₀.₂₅", "note": "The stack was built round an H atom at this site, so a larger passivant may have less room than one that was there as the insulator grew.", "HSE06": -1.98, "HISS": -2.14, "r²SCAN": -2.15}, {"member": "50%: a dangling bond on Si, backed by two Si and one Ge, with Si₀.₅Ge₀.₅", "note": "The stack was built round an H atom at this site, so a larger passivant may have less room than one that was there as the insulator grew.", "HSE06": -1.98, "HISS": -2.15, "r²SCAN": -2.15}], "agreement": {"margin": 0.05, "all methods": {"on_each_member's_sign": {"agree": 2, "disagree": 0}, "on_each_pair's_order": {"agree": 0, "disagree": 0, "too_close_to_tell": 1}}, "HISS against HSE06": {"on_each_member's_sign": {"agree": 2, "disagree": 0}, "on_each_pair's_order": {"agree": 0, "disagree": 0, "too_close_to_tell": 1}, "mean_difference": -0.165, "mean_absolute_difference_as_percent_of_the_mean_size": 8.3, "mean_absolute_difference_in_changes_between_members_as_percent_of_their_mean_size": null}, "r²SCAN against HSE06": {"on_each_member's_sign": {"agree": 2, "disagree": 0}, "on_each_pair's_order": {"agree": 0, "disagree": 0, "too_close_to_tell": 1}, "mean_difference": -0.17, "mean_absolute_difference_as_percent_of_the_mean_size": 8.6, "mean_absolute_difference_in_changes_between_members_as_percent_of_their_mean_size": null}}}]}